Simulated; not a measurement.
{"formula": "La2RuAl3", "space_group": "R-3m", "property": "plasma frequency and Fermi velocity", "method": {"name": "r²SCAN", "program": "The DFT code and BoltzTraP2 26.3.1", "known_error": "In our tests on 28 metals, its plasma frequencies missed the measured ones by 13% in the median and were mostly too high, most of all in the magnets Fe and FeSn, at 1.7 and 2.6 times the measured."}, "notes": ["BoltzTraP2 interpolated the bands from 189 irreducible k-points. The sums over the Fermi surface are at 300 K, without spin–orbit coupling. The plasma frequency is Drude's, unscreened. All electrons are taken to have one mean free path λ, which isn't calculated. Correlations that make electrons heavier are left out."], "values": {"plasma_frequency_eV": 3.6, "rms_fermi_velocity_1e5_m_per_s": 3.9, "resistivity_times_mean_free_path_1e-16_ohm_m2": 15.8}, "structure": {"cell": {"a": 5.618, "c": 13.73}, "sites": [["La", "6c", 0, 0, 0.3739], ["Ru", "3a", 0, 0, 0], ["Al", "9d", 0.5, 0, 0.5]], "relaxed_in": "r²SCAN", "starting_structure": "a calculated one from the Alexandria database"}, "ground_state": {"method": "r²SCAN", "program": "dft", "energy_above_hull_meV_per_atom": 71, "magnetic_order": "none"}, "notes_on_the_results": {"notes": ["On their own k-mesh, these sums have 0.68 states per eV and atom at the Fermi level.", "The resistivity times λ is 15.6 × 10⁻¹⁶ Ω m² in the ab plane and 16.2 along c, with a harmonic mean of 15.8.", "The remaining notes are on the crystal's structure and ground state.", "The crystal lies 71 meV per atom above another structure of this formula, one from Alexandria in space group P6_3/mmc."]}, "run_times": {"this_property": ["r²SCAN single point with band energies, 2 runs (6 atoms, 7×7×7 k-mesh): 11 s (bands at 77 k-points) and 16 s (bands at 189 k-points) on 4 vCPUs (Intel Xeon).", "r²SCAN single point with band energies (6 atoms, 7×7×7 k-mesh, bands at 320 k-points): 6 s on 16 vCPUs (AMD EPYC).", "BoltzTraP2, band interpolation and Boltzmann transport, 2 runs (6 atoms, 4 bands): 3 s (77 irreducible k-points) and 3 s (189 irreducible k-points) on 4 vCPUs (Intel Xeon).", "Together these used 3.8 vCPU-minutes."]}}